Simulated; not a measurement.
{"formula": "Tl3AgPu2O9", "space_group": "P-3m1", "property": "electric field gradients and quadrupole couplings", "method": {"name": "r²SCAN+U (U = 1 eV on Pu)", "program": "dft", "known_error": "In our tests on 74 crystals, none a known magnet or with a U, 83 quadrupole couplings lay typically 10% from the measured ones, but small ones can be far off, and in four salts with nearly degenerate d orbitals Fe's Mössbauer splittings were mostly 1.6 to 3 times too large."}, "notes": ["The gradients are for atoms at rest. Vzz is the tensor's principal value of largest size. A coupling is the size of eQVzz/h, for the isotope's tabulated quadrupole moment Q (Stone, IAEA, INDC(NDS)-0833, 2021). A site's number counts its element's sites in the structure's order.", "Spin–orbit coupling is left out, which can move the gradients at and beside Tl and Pu. In our tests it moved some heavy elements' by next to nothing, and Bi's in Bi₂Se₃ by over half.", "We haven't compared a gradient at Tl1 and Tl2 with measurement, so the known error doesn't cover it.", "The gradients are those of the magnetic state, whose order, uneven filling of the orbitals or slight distortion can give a site a gradient or an asymmetry that the structure's symmetry forbids. Where it makes a site's atoms differ, the largest is given. An NQR line leaves out the hyperfine field of that order, which would split it.", "The remaining notes are on the crystal's structure and ground state.", "With spin–orbit coupling a gap in r²SCAN+U is usually too narrow, so it needn't be nearer the real one than the gap without.", "r²SCAN+U can choose the wrong magnetic order, or give one to a crystal that really has none."], "caution": "The crystal's structure or ground state is in some doubt; see the notes after the results.", "structure": {"cell": {"a": 6.048, "c": 7.511}, "sites": [["Tl", "1a", 0, 0, 0], ["Tl", "2d", "1/3", "2/3", 0.3559], ["Ag", "1b", 0, 0, 0.5], ["Pu", "2d", "1/3", "2/3", 0.8408], ["O", "3e", 0.5, 0, 0], ["O", "6i", 0.1822, 0.8178, 0.6923]], "relaxed_in": "r²SCAN+U (U = 1 eV on Pu)", "starting_structure": "a calculated one from the Alexandria database"}, "values": {"sites": {"Tl1": {"Vzz_1e21_V_per_m2": -0.011, "asymmetry": 0.0}, "Tl2": {"Vzz_1e21_V_per_m2": -0.39, "asymmetry": 0.0}, "Ag": {"Vzz_1e21_V_per_m2": -0.78, "asymmetry": 0.0}, "Pu": {"Vzz_1e21_V_per_m2": null}, "O1": {"Vzz_1e21_V_per_m2": 7.11, "asymmetry": 0.07, "Vzz_axis": "towards a neighbouring Pu", "isotope": "17O", "quadrupole_coupling_size_MHz": 4.4, "highest_NQR_line_MHz": 1.32}, "O2": {"Vzz_1e21_V_per_m2": 6.04, "asymmetry": 0.03, "Vzz_axis": "towards a neighbouring Pu", "isotope": "17O", "quadrupole_coupling_size_MHz": 3.74, "highest_NQR_line_MHz": 1.12}}}, "ground_state": {"method": "r²SCAN+U", "program": "dft", "energy_above_hull_meV_per_atom": 286, "magnetic_order": "antiferromagnetic"}, "notes_on_the_results": {"notes": ["In 10²¹ V/m², Vzz comes out as +14.0 (asymmetry 0.00) at Pu. That isn't given as a value, since the f shell may be partly filled, and this calculation can't be relied on for which of its orbitals are filled.", "By Löwdin's projections, O1's p orbital along the axis of Vzz holds 1.43 electrons, and the two across it 1.62 each on average; O2's p orbital along the axis of Vzz holds 1.46 electrons, and the two across it 1.59 each on average. These counts move charge from anions to cations, so they compare only between sites with like neighbours, and to about 0.03 electron. In our tests an imbalance of under 0.2 electron followed the gradient poorly.", "The remaining notes are on the crystal's structure and ground state.", "The ground state's moments on plutonium are the spins alone, without the orbital moments that spin–orbit coupling brings. The real moments on plutonium, and their order, may be quite different, or they may vanish.", "The electrons with a U may settle in several states, and this is the lowest that a search found in this cell."]}, "run_times": {"this_property": ["r²SCAN+U single point with electric field gradients (15 atoms, 144 k-points, spin-polarised): 61 s on 4 vCPUs (AMD EPYC).", "r²SCAN+U single point (15 atoms, 144 k-points, spin-polarised): 47 s on 4 vCPUs (AMD EPYC).", "Together these used 7.2 vCPU-minutes."]}}